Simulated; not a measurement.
{"step": "CH3CH* → CH2CH* + H*", "face": "TiN(100)", "about": "Part of a network of reactions for the thermal atomic layer deposition of TiN on itself. The slab was cut from the crystal at rev-vdW-DF2's lattice (a = 4.230 Å), and is 6.4 Å thick, with its lowest 50% of atoms held and N and Ti outermost. In rev-vdW-DF2 it had the lowest surface energy of 6 endings with the film's own formula, of 6 low-index faces that aren't polar, each in its smallest cell. In rev-vdW-DF2's tests of this slab with Cl, CO and an adatom, a finer k-mesh than the energies' moved an energy of adsorption by up to 0.03 eV (1.4%), a wider cell (where the site was the same) by 0.010 eV (0.5%), and more held layers by 0.12 eV (6.2%), where the percentages are of those energies' mean size. Its low work function can bring the program's warning of density in the vacuum, but 7.5 Å more vacuum moved the energies of NH₃, NH₂ and Br by under 0.001 eV (0.1% of their binding). Vibrations are taken on a rigid slab, so by the reduced mass the stretch of a bond to one of its N, other than H's, can be a quarter or more too low.", "method": "Plane-wave PAW DFT in our DFT code. rev-vdW-DF2 made the structures and vibrations, from starts that learned potentials proposed, and r²SCAN+rVV10, optB88-vdW and RPBE are single points on those structures. optB88-vdW is close kin to rev-vdW-DF2, so their agreement shows little, and RPBE has no dispersion, so it binds large fragments too weakly. A star marks what is adsorbed. Each fragment is alone in its cell on a clean face, where a film that grows is crowded and rough. Energies are electronic, with no zero-point energy unless they say so. The slab is Ti48N48, with its lowest 48 atoms held, in a cell of 1.07 nm² by 25 Å, with a dipole correction. Its k-mesh is 2×2 shifted for structures and 3×3 for energies, which are extrapolated from a Gaussian smearing of 0.2 eV. Each energy had a search for lower electronic states. rev-vdW-DF2's also tested for a magnet, and the other methods have spin only where it found one. Wavenumbers are with the slab held still, so by the reduced mass the stretch of a bond to one of its atoms is too low, by up to about half where that atom is much the lighter. Reactants and products are each at their lowest found, and apart, from runs that aren't among those timed here. Atoms count as bonded within 1.22 times the sum of their covalent radii plus 0.1 Å, and hollows of different stacking aren't told apart.", "search": "The learned potential PET-MAD began 18 scans and 40 guesses with the bonds half made, and refined the lowest, which it also tried at 24 other places. Another learned potential climbed from 32 copies of the lowest tops. DFT tried 4 of the lowest paths, and a lower one may exist. Moves between sites and conformers are taken to be faster than the step. One calculator jumped between all these structures, which is the likely cause of any warning on its trajectory's energy.", "known_errors": ["Against 15 barriers of small molecules on Ru, Rh, Ir and NiAl, derived from measurements (three are those of functionals that match molecular beams, one of them RPBE), the mean absolute error was 0.41 eV (46% of the mean size) in rev-vdW-DF2, 0.50 (55%) in r²SCAN+rVV10, 0.35 (39%) in optB88-vdW and 0.16 (18%) in RPBE. On average rev-vdW-DF2 put the 7 from the gas 0.56 eV (77%) too low, the 5 splittings on the surface 0.29 eV (31%) too low and the 3 recombinations 0.28 eV (22%) too high. In rev-vdW-DF2, 29 differences between them of over 0.2 eV (0.87 on average) were 58% off, and 86% had the right sign. So rev-vdW-DF2 missed our pass mark (0.2 eV and 25%, with differences under 50% off and 85% right in sign). RPBE met it. Trends between faces are barely tested. No measured case had a halogen, a precursor or a large ligand, or was on Mo or a silicide.", "A random 162 steps were searched again on PET-MAD alone, about three times as hard and from another seed. In rev-vdW-DF2 its top was over 0.1 eV lower (about 14% of a typical barrier) in 24, and that much higher in 11. Only 10 of the lower ones were converged saddles that lead to the products, and those were at most 0.5 eV lower.", "As a test of the program alone, VASP made r²SCAN+rVV10 single points on the same structures for 1099 steps of smaller fragments without spin. Its barriers differed from our DFT code's by a mean 0.004 eV (0.6% of their mean size), and by at most 0.03."], "outcome": "The top is a saddle that was converged on DFT's forces, with a negative curvature along its mode. DFT relaxations from its two sides gave the structures before and after it. Those could stop at 0.05 eV/Å, so either may be a shelf and no true minimum.", "top_above_the_reactants_eV": {"rev-vdW-DF2": 1.25, "r²SCAN+rVV10": 1.14, "optB88-vdW": 1.13, "RPBE": 1.16, "range": "0.12 eV, 10% of their mean size (0.12 eV without RPBE)"}, "reaction_energy_eV": {"rev-vdW-DF2": 0.55, "r²SCAN+rVV10": 0.35, "optB88-vdW": 0.34, "RPBE": 0.2, "range": "0.35 eV, 97% of their mean size (0.21 eV without RPBE)", "signs": "agree"}, "rates": {"about": "By transition-state theory, at kT/h over the highest in free energy of the top and the two sides, with no tunnelling, diffusion or count of equivalent paths. Where two fragments meet, a constant is per site, and is to be multiplied by both coverages. The adsorbate's atoms vibrate harmonically on a rigid slab, with imaginary modes and those under 50 cm⁻¹ raised to that, which understates the entropy of what is loosely bound.", "°C": [200, 300, 400], "forward": {"rev-vdW-DF2_zero_point_change_to_the_top_eV": -0.16, "rev-vdW-DF2_prefactor_over_the_top_at_300_°C_per_s": "6.9e+12", "log10_rate_constant_per_s": {"rev-vdW-DF2": [1.2, 3.3, 4.8], "r²SCAN+rVV10": [2.4, 4.3, 5.6], "optB88-vdW": [2.5, 4.4, 5.7], "RPBE": [2.2, 4.1, 5.5], "range": [1.3, 1.1, 0.9], "range_without_RPBE": [1.3, 1.1, 0.9]}}, "backward": {"rev-vdW-DF2_zero_point_change_to_the_top_eV": 0.03, "rev-vdW-DF2_prefactor_over_the_top_at_300_°C_per_s": "3.1e+11", "log10_rate_constant_per_s": {"rev-vdW-DF2": [3.8, 5.1, 6.0], "r²SCAN+rVV10": [2.8, 4.3, 5.3], "optB88-vdW": [2.9, 4.4, 5.4], "RPBE": [1.1, 2.8, 4.1], "range": [2.7, 2.3, 1.9], "range_without_RPBE": [1.0, 0.8, 0.7]}}}, "in_rev-vdW-DF2": {"apart": {"CH3CH*": "C to 1 N and 2 Ti", "CH2CH*": "C to 1 Ti", "H*": "H to 1 Ti"}, "along_the_path": {"before": {"eV_against_the_top_on_the_structures_mesh": -0.73, "parting_C3–H5_Å": 1.11, "bonded": "C to 2 Ti"}, "top": {"eV_against_the_top_on_the_structures_mesh": 0.0, "parting_C3–H5_Å": 1.74, "bonded": "C to 2 Ti; C to 1 Ti; H to 1 Ti"}, "after": {"eV_against_the_top_on_the_structures_mesh": -0.5, "parting_C3–H5_Å": 3.2, "bonded": "C to 1 Ti; H to 1 Ti"}}, "at_the_top": {"bonds_to_the_slab_Å": {"C1–Ti(s)": [2.17, 2.48], "C3–Ti(s)": [2.5], "H5–Ti(s)": [1.78]}, "own_bonds_Å": {"C1–H2": 1.11, "C1–C3": 1.39, "C3–H4": 1.1, "C3–H6": 1.1}, "bader_charge_e": -0.86, "bader_charges_e": {"C1": -0.45, "H2": -0.03, "C3": -0.11, "H4": -0.01, "H5": -0.29, "H6": 0.03}, "work_function_eV": {"clean": 3.17, "with_it": 3.46}, "d_band_centre_of_the_bonded_atoms_when_clean_eV": 0.79, "largest_move_of_a_slab_atom_Å": 0.4, "wavenumbers_cm-1": "535i 156 204 261 334 413 575 752 925 1002 1035 1211 1272 1432 1472 2893 2965 3032", "structure_Å": "C1 0.00 0.00 1.93; H2 0.66 0.79 2.34; C3 -1.25 0.00 2.54; H4 -1.97 -0.81 2.36; H5 -2.30 1.20 1.84; H6 -1.41 0.51 3.50; Ti(s) -1.58 0.91 0.24; Ti(s) 0.80 -0.73 0.05"}}, "run_times": ["a search for a fragment's poses with the learned potential PET-MAD (102 atoms): 157 s on 16 vCPUs (AMD EPYC).", "a search for a step's saddles with the learned potential PET-MAD (102 atoms): 892 s on 16 vCPUs (AMD EPYC).", "rev-vdW-DF2 search for a saddle and its ends in our DFT code, with the learned potential PET-MAD choosing the steps, 2 runs (102 atoms): 671 to 1,342 s each on 16 vCPUs (AMD EPYC, Intel Xeon).", "rev-vdW-DF2 relaxation of a slab in our DFT code (96 atoms): 72 s on 16 vCPUs (Intel Xeon).", "rev-vdW-DF2 single point on a slab in our DFT code, with a search for lower electronic states, 3 runs (96 to 102 atoms): 53 to 669 s each on 16 vCPUs (AMD EPYC, Intel Xeon).", "r²SCAN+rVV10 single point on a slab in our DFT code, with a search for lower electronic states, 2 runs (96 to 102 atoms): 141 to 142 s each on 16 vCPUs (AMD EPYC).", "optB88-vdW single point on a slab in our DFT code, with a search for lower electronic states, 2 runs (96 to 102 atoms): 53 to 127 s each on 16 vCPUs (AMD EPYC, Intel Xeon).", "RPBE single point on a slab in our DFT code, with a search for lower electronic states, 2 runs (96 to 102 atoms): 119 to 125 s each on 16 vCPUs (Intel Xeon).", "searches for saddles and their ends with a learned potential, and not DFT (102 atoms): 19 s on one shared H100.", "rev-vdW-DF2 force constants of an adsorbate by finite differences in our DFT code (102 atoms): 830 s on 16 vCPUs (Intel Xeon)."]}